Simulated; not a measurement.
{"formula": "Zr2Mn2Sn", "space_group": "Cmmm", "property": "relaxed structure and formation energy", "method": {"name": "r²SCAN", "program": "dft", "known_error": "On magnetic metals in our tests, it missed measured formation enthalpies by 0.08 eV per atom and volumes by 2% on average. Its competing phases and elements may have used any of our builds. Put on one zero, their energies agreed within 0.13 meV per atom in nine of ten, but about one magnetic run in fifty ended in another state."}, "notes": ["DFT took every step of the relaxation. No distortion of lower symmetry was looked for, except any that an order of spins or orbitals brings, so the crystal may be unstable against one.", "The values with spin–orbit coupling rest on a further run, with no atom moved and the spins started along c. All the others leave it out.", "The hull is built from a list of measured and predicted phases of these elements, in the same method. Most of those were relaxed by a learned potential and then loosely by DFT, which in a few left the potential's cell as it was.", "In our tests the cohesive energies of 22 transition metals missed by 0.4 eV per atom on average, and a compound carries its elements' errors in proportion.", "The states at the Fermi level are averaged over about 0.1 eV.", "r²SCAN puts grey tin, the reference for Sn, about 0.1 eV per atom too far below white tin, the metal (against the real difference in Mehl et al., arXiv:2010.07168). So a metal's formation energy can be about 0.1 eV too high for each Sn atom, as our fit to measured intermetallics also finds, with a wide scatter. That changes its energy above the hull only where elemental Sn is a competing phase.", "r²SCAN can give a metal moments that are too large, or that the real one lacks, and can choose the wrong order.", "r²SCAN's large moments on Mn made several metals' volumes over 5% too large in our tests."], "caution": "Some of these results are doubtful; see the notes after them.", "values": {"formation_energy_eV_per_atom": -0.193, "energy_above_hull_meV_per_atom": 179, "cohesive_energy_eV_per_atom": 4.41, "band_gap_eV": 0.0, "states_at_fermi_level_per_eV_per_atom": 0.74, "unenhanced_sommerfeld_coefficient_mJ_per_K2_per_mol_of_atoms": 1.74, "density_g_per_cm3": 7.03, "volume_Å3_per_atom": 19.43, "magnetic_order": "antiferromagnetic", "kind_of_order_is_decided_in_this_method": true, "net_moment_μB_per_formula_unit": 0.0, "formation_energy_with_spin_orbit_eV_per_atom": -0.193, "band_gap_with_spin_orbit_eV": 0.0, "states_at_fermi_level_with_spin_orbit_per_eV_per_atom": 0.74, "dimensions_of_bonding": 3, "is_polar": false, "nearest_neighbours_Å": {"Mn–Mn": 2.53, "Mn–Sn": 2.83, "Zr–Mn": 2.92}, "neighbours": {"Zr": "6 Mn (4 at 2.92 and 2 at 2.97 Å), 4 Sn at 3.17 Å and 3 Zr (2 at 3.24 and 1 at 3.36 Å)", "Mn": "4 Mn (2 at 2.53 and 2 at 3.24 Å, the nearest two 116° apart), 1 Sn at 2.83 Å and 6 Zr (4 at 2.92 and 2 at 2.97 Å)", "Sn": "2 Mn at 2.83 Å (180° apart), 8 Zr at 3.17 Å and 2 Sn at 3.24 Å [cuboctahedron]"}, "lowest_mixture_of_other_formulas": [{"formula": "Zr5Sn3", "space_group": "P6_3/mcm", "share_of_atoms": 0.533, "formation_energy_eV_per_atom": -0.633, "structure_is_from": "the Materials Project"}, {"formula": "Mn", "share_of_atoms": 0.267}, {"formula": "ZrMn2", "space_group": "P6_3/mmc", "share_of_atoms": 0.2, "formation_energy_eV_per_atom": -0.171, "structure_is_from": "the Materials Project"}], "energy_above_that_mixture_meV_per_atom": 179}, "structure": {"cell": {"a": 4.288, "b": 14.003, "c": 3.235}, "sites": [["Zr", "4i", 0, 0.1201, 0], ["Mn", "4j", 0, 0.2977, 0.5], ["Sn", "2c", 0.5, 0, 0.5]], "relaxed_in": "r²SCAN", "before_relaxation": {"source": "a guess, made by putting other elements into a structure that a learned potential had relaxed, and scaling its cell", "space_group": "Cmmm", "cell": {"a": 4.164, "b": 13.406, "c": 3.303}, "sites": [["Zr", "4i", 0, 0.1456, 0], ["Mn", "4j", 0, 0.3005, 0.5], ["Sn", "2c", 0.5, 0, 0.5]]}}, "notes_on_the_results": {"notes": ["Started from a learned potential's guess instead, DFT relaxes the crystal into another form, which isn't clearly lower.", "The formation energy is relative to ω-Zr (lower in r²SCAN than its usual form), antiferromagnetic δ-Mn (lower in r²SCAN than its usual form) and grey Sn.", "Another structure of this formula, one built by analogy in space group P4/mbm, lies 69 meV per atom below the crystal. That structure has a formation energy of −0.261 eV per atom and 19.0 Å³ per atom, and is listed with 10 atoms in its primitive cell. On its own mesh of k-points, that structure's gap is zero in r²SCAN.", "In its magnetic order, a distortion strains the crystal by up to 1.3% and shifts atoms by up to 0.06 Å, which is averaged out in the structure that is given."]}, "run_times": {"relaxation_and_ground_state": ["The learned potential PET-OMat, first guess at the structure, which DFT may not use (5 atoms): 6 s on 4 vCPUs (AMD EPYC).", "r²SCAN single point, 40 runs: from 8 s (5 atoms, 540 k-points, light settings) to 60 s (10 atoms, 240 k-points, spin-polarised, light settings) on 4 vCPUs (AMD EPYC), summing to 17 min.", "r²SCAN single point, 20 runs (spin-polarised): from 9 s (10 atoms, 216 k-points, light settings) to 41 s (10 atoms, 270 k-points, light settings) on 16 vCPUs (AMD EPYC), summing to 5.4 min.", "r²SCAN relaxation, 2 runs (5 atoms): 22 s (450 k-points, 6 steps) and 23 s (168 k-points, spin-polarised, 7 steps) on 4 vCPUs (AMD EPYC).", "r²SCAN relaxation, 19 runs (spin-polarised): from 9 s (5 atoms, 384 k-points, 4 steps) to 31 s (10 atoms, 192 k-points, 6 steps) on 16 vCPUs (AMD EPYC), summing to 6.2 min.", "r²SCAN single point, 10 runs (5 atoms, spin-polarised): from 15 s (96 k-points) to 4.1 min (540 k-points, light settings) on 4 vCPUs (AMD EPYC), summing to 13 min.", "r²SCAN single point with band energies (10 atoms, 462 k-points, bands at 324 k-points, spin-polarised): 36 s on 16 vCPUs (AMD EPYC).", "r²SCAN single point with density of states (10 atoms, 108 k-points, 864-point k-mesh for the density of states, spin-polarised): 19 s on 16 vCPUs (AMD EPYC).", "r²SCAN+SOC single point with density of states (10 atoms, 108 k-points, 864-point k-mesh for the density of states): 72 s on 16 vCPUs (AMD EPYC).", "Together these used 5.7 vCPU-hours."]}}